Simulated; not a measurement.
{"formula": "Pd2Si", "space_group": "P-62m", "property": "dilute substitutional solute", "of": {"solute": "Al"}, "method": {"name": "r²SCAN supercell, relaxed in a fixed cell and corrected for its strain", "program": "dft", "known_error": "In pure non-magnetic metals, plain r²SCAN missed 22 measured heats of solution by 0.13 eV on average and up to 0.5, 32 changes of volume by 0.6 Å³ and up to 3.8, with transition metals' the worst, and 18 bindings with a vacancy by 0.07 eV and up to 0.2, and all three heats at saturation were 0.3 to 0.7 eV too high; no compound was checked."}, "notes": ["One atom of Al took the place of one of Si or Pd in a supercell of 54 atoms that repeats every 9.5 Å, and the atoms were relaxed in the fixed cell. Each of four unlike sites was calculated.", "An element's sites are numbered in the order in which the structure lists them."], "structure": {"cell": {"a": 6.463, "c": 3.51}, "sites": [["Pd", "3f", 0.3937, 0, 0], ["Pd", "3g", 0.7355, 0, 0.5], ["Si", "1a", 0, 0, 0], ["Si", "2d", "1/3", "2/3", 0.5]], "relaxed_in": "r²SCAN", "starting_structure": "a measured one from the Crystallography Open Database"}, "values": {"replaces": "Si", "site": ["Si", "2d", "1/3", "2/3", 0.5], "heat_of_solution_from_its_element_eV": -1.76, "chemical_potential_of_the_replaced_atom_for_that_heat_from_its_element_eV": -1.28, "heat_of_solution_at_saturation_eV": -0.01, "change_of_volume_Å3_per_solute_atom": 2.0}, "ground_state": {"method": "r²SCAN", "program": "dft", "energy_above_hull_meV_per_atom": 0, "magnetic_order": "none"}, "notes_on_the_results": {"notes": ["Its heat of solution on Si2 is −1.76 eV, counted from fcc Al (space group Fm-3m), so dissolving it gives off heat. That is for the growth of the host that favours the solute most, with a chemical potential, counted from the element at 0 K, of −1.28 eV for Si, in equilibrium with solid Pd₃Si from the Materials Project. The heat would be −1.35 eV on Si1, −0.38 eV on Pd1 and −0.06 eV on Pd2, in the growth that favours each. So those differences needn't be site preferences. The Al prefers the site of Si2 to that of Pd1 by 2.02 eV where the host is grown poorest in Si, and the site of Si2 to that of Pd1 by 0.10 eV where it is poorest in Pd. At saturation the heat on Si2 is −0.01 eV, with chemical potentials, counted from the elements at 0 K, of −1.19 eV for Al and −0.72 eV for Si, in equilibrium with solid Pd₈AlSi₃ from our own calculations. That heat depends on how stable solid Pd₈AlSi₃ really is, for which only a predicted structure was used. With little or no cost even then, it may dissolve far beyond the dilute limit, or form a compound that isn't listed.", "With the Al on Si2, relaxing moves the nearest atoms: 9 Pd by 0.05 Å outwards on average. The Al ends 0.05 Å off the site, and as nearest neighbours has 9 Pd at 2.49 to 2.69 Å. By the cell's stress and the host's bulk modulus, each atom of Al would swell the crystal by 2.0 Å³, or 14% of a mean atom's volume. This state has no moments, and no run started with one on the solute.", "On Si1 the Al would change the volume by +2.0 Å³, and has 9 Pd at 2.49 to 2.57 Å. On Pd1 it would change the volume by +2.3 Å³, and has 6 Pd at 2.64 to 2.73 Å and 5 Si at 2.68 to 2.83 Å. On Pd2 it would change the volume by +3.4 Å³, and has 4 Si at 2.57 to 2.60 Å and 8 Pd at 2.62 to 2.89 Å.", "No site between the atoms was calculated. Each cell was relaxed again after the Al had been pushed 0.3 Å off its place, so that no symmetry could hold it. That gained no more than 0.02 eV. A lower form may still have been missed. Zero-point motion and the entropy of vibrations are left out."]}, "run_times": {"this_property": ["Choice of a supercell: 2 s on 16 vCPUs (AMD EPYC).", "r²SCAN single point, 3 runs (9 atoms, 1,458 k-points): 24 to 33 s each on 4 vCPUs, summing to 87 s.", "r²SCAN single point, 9 runs (54 atoms): from 49 s (3×3×3 k-mesh, spin-polarised) to 4.8 min (243 k-points) on 16 vCPUs (AMD EPYC), summing to 24 min.", "r²SCAN relaxation in a fixed cell, 12 runs (54 atoms, 3×3×3 k-mesh): from 46 s (4 steps) to 2.3 min (5 steps) on 16 vCPUs (AMD EPYC), summing to 15 min.", "Together these used 10 vCPU-hours.", "Its runs, timed or not, include those on the perfect crystal, but not any shared ones behind its elements' energies and its competing phases."]}}